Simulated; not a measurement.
{"fragment": "H2O", "formula": "H2O", "face": "NiAl(100)", "about": "Part of a network of reactions for the thermal atomic layer deposition of NiAl on itself. The slab was cut from the crystal at rev-vdW-DF2's lattice (a = 2.881 Å), and is 8.6 Å thick, with its lowest 57% of atoms held and Al outermost. In rev-vdW-DF2 its surface energy is 26% above that of the lowest face that was tried, (110), at chemical potentials midway between those of the film's equilibria with its two neighbouring solids. In rev-vdW-DF2's tests of this slab with Cl, CO and an adatom, a finer k-mesh than the energies' moved an energy of adsorption by up to 0.02 eV (1.4%), a wider cell (where the site was the same) by 0.007 eV (0.4%), and more held layers by 0.03 eV (1.9%), where the percentages are of those energies' mean size.", "method": "Plane-wave PAW DFT. rev-vdW-DF2 made the structures and vibrations, from starts that learned potentials proposed, and r²SCAN+rVV10, optB88-vdW and RPBE are single points on those structures. optB88-vdW is close kin to rev-vdW-DF2, so their agreement shows little, and RPBE has no dispersion, so it binds large fragments too weakly. A star marks what is adsorbed. Each fragment is alone in its cell on a clean face, where a film that grows is crowded and rough. Energies are electronic, with no zero-point energy unless they say so. The slab is Al48Ni36, with its lowest 48 atoms held, in a cell of 1.00 nm² by 25 Å, with a dipole correction. Its k-mesh is 2×2 shifted for structures and 3×3 shifted for energies, which are extrapolated from a Gaussian smearing of 0.2 eV. Each energy had a search for lower electronic states. rev-vdW-DF2's also tested for a magnet, and the other methods have spin only where it found one. Free molecules and solids were relaxed in rev-vdW-DF2 too, in cells and meshes of their own, and each method has one cutoff for them and the slab. Atoms count as bonded within 1.22 times the sum of their covalent radii plus 0.1 Å, and hollows of different stacking aren't told apart. Wavenumbers are with the slab held still, so by the reduced mass the stretch of a bond to one of its atoms is too low, by up to about half where that atom is much the lighter.", "search": "The learned potential PET-MAD relaxed 32 starts, which were made by docking it at random sites. It then tried 16 changes to the lowest. Another learned potential relaxed 96 more starts. DFT relaxed 1 of the proposed structures.", "known_errors": ["Against 9 binding energies of H, O and small molecules on Ru, Rh and Ir, derived from measurements, the mean absolute error was 0.33 eV (29% of the mean size) in rev-vdW-DF2, 0.49 (43%) in r²SCAN+rVV10, 0.33 (29%) in optB88-vdW and 0.29 (25%) in RPBE. In rev-vdW-DF2, all of them were too strong. RPBE's error is mostly that of NH₃ and two alkanes, which it binds too weakly or not at all. In rev-vdW-DF2, 7 differences between them of over 0.2 eV (0.61 on average) were 25% off, and 100% had the right sign. So rev-vdW-DF2 missed our pass mark (0.2 eV and 25%, with differences under 50% off and 85% right in sign). Trends between faces are barely tested. No measured case had a halogen, a precursor or a large ligand, or was on Mo or a compound.", "A random 75 early fragments were searched again, about three times as hard and from another seed. In rev-vdW-DF2 that found a state over 0.1 eV lower (3% of a mean formation energy) in 6 of them, by at most 0.8 eV. The larger ones among them had had about 50 to 65 starts on PET-MAD, where later ones have 112."], "adsorption_energy_eV": {"reaction": "H2O(g) → H2O*", "rev-vdW-DF2": -0.87, "r²SCAN+rVV10": -1.01, "optB88-vdW": -0.87, "RPBE": -0.51, "range": "0.50 eV, 61% of their mean size (0.14 eV without RPBE)", "signs": "agree"}, "desorption": {"about": "Whole, by detailed balance with an ideal gas, assuming that every collision sticks with no barrier, on 15 sites a nm². It may react sooner. The adsorbate's atoms vibrate harmonically on a rigid slab, with imaginary modes and those under 50 cm⁻¹ raised to that, which understates the entropy of what is loosely bound.", "°C": [200, 300, 400], "rev-vdW-DF2_zero_point_change_on_adsorbing_eV": 0.07, "free_energy_of_adsorption_at_10_Pa_eV": {"rev-vdW-DF2": [0.23, 0.45, 0.66], "r²SCAN+rVV10": [0.09, 0.31, 0.52], "optB88-vdW": [0.23, 0.45, 0.67], "RPBE": [0.59, 0.8, 1.02]}, "log10_rate_constant_per_s": {"rev-vdW-DF2": [6.7, 8.2, 9.2], "r²SCAN+rVV10": [5.2, 7.0, 8.1], "optB88-vdW": [6.7, 8.2, 9.2], "RPBE": [10.5, 11.3, 11.8], "range": [5.3, 4.3, 3.7], "range_without_RPBE": [1.5, 1.2, 1.1]}}, "in_rev-vdW-DF2": {"bonded": "O to 1 Al", "bonds_to_the_slab_Å": {"O1–Al(s)": [1.99]}, "own_bonds_Å": {"O1–H2": 0.99, "O1–H3": 0.99}, "bader_charge_e": -0.16, "bader_charges_e": {"O1": -1.29, "H2": 0.57, "H3": 0.56}, "work_function_eV": {"clean": 4.22, "with_it": 3.83}, "largest_move_of_a_slab_atom_Å": 0.07, "wavenumbers_cm-1": "99 106 154 303 544 660 1497 3360 3436", "structure_Å": "O1 0.00 0.00 1.98; H2 0.90 0.29 2.27; H3 -0.10 -0.95 2.26; Al(s) -0.14 0.11 0.00"}, "run_times": ["a search for a fragment's poses with the learned potential PET-MAD (87 atoms): 198 s on 16 vCPUs (Intel Xeon).", "relaxations with a learned potential, and not DFT (87 atoms): 15 s on one shared H100.", "rev-vdW-DF2 relaxation of a slab, 2 runs (84 to 87 atoms): 53 to 70 s each on 16 vCPUs (AMD EPYC, Intel Xeon).", "rev-vdW-DF2 single point on a slab, with a search for lower electronic states, 3 runs (84 to 87 atoms): 25 to 516 s each on 16 vCPUs (AMD EPYC, Intel Xeon).", "r²SCAN+rVV10 single point on a slab, with a search for lower electronic states, 2 runs (84 to 87 atoms): 214 to 325 s each on 16 vCPUs (Intel Xeon).", "optB88-vdW single point on a slab, with a search for lower electronic states, 2 runs (84 to 87 atoms): 37 to 51 s each on 16 vCPUs (AMD EPYC).", "RPBE single point on a slab, with a search for lower electronic states, 2 runs (84 to 87 atoms): 29 to 58 s each on 16 vCPUs (AMD EPYC, Intel Xeon).", "rev-vdW-DF2 force constants of an adsorbate by finite differences in the DFT code (87 atoms): 223 s on 16 vCPUs (AMD EPYC)."]}